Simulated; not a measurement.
{"subject": "Diffusion of Ar along the coincidence interface of Cu(111) with N-terminated TiN(111)", "series": ["Solutes and the host's own atoms diffusing along the coincidence interface of Cu(111) with N-terminated TiN(111), in which the moving element changes", "Diffusion of Ar along interfaces of Cu (fcc), in which the liner or cap changes"], "method": "Plane-wave PAW r²SCAN, at a cutoff of 510 eV, with no spin–orbit coupling, zero-point energy, tunnelling or entropy. The periodic cell has 147 sites and one defect, 8.8 Å from its images. Its size is fixed, as are the atoms at its second interface, 14.0 Å away through the Cu and 8.9 Å on the other side. The perfect crystal's cell has 108 sites, and meshes that are about as dense. A learned potential proposed the defect's forms and the hops between them, some of several atoms at once, from 4.5 Å into the Cu, where heights are negative, to 1.0 Å beyond the interface. The guest wasn't tried on the sites of the TiN or inside that, where it may lie lower. An optimiser of ours then relaxed on r²SCAN's forces the forms that might be lowest, and the forms and saddles of the lowest routes, aiming at 0.03 eV/Å, on 6 k-points and with a Gaussian smearing of 0.25 eV. Those runs had no spin. Hops in which atoms pass from site to site in a ring round the cell were left out. Each relaxed hop was traced from end to end, in steps that move no atom by more than about 1 Å, so a short one may have no points but its ends and its top. No frequencies were calculated. Each energy is a single point on 36 k-points, with a search for lower electronic states, extrapolated from a smearing of 0.15 eV. There the program solves a few k-points and interpolates to the rest, and the search's trials take a coarser mesh. The other methods are such single points on r²SCAN's deciding structures, on 36 k-points, scaled to their own volume of Cu: PBEsol (480 eV, lengths × 0.9964) and RPBE (480 eV, lengths × 1.0269). Lengths, charges and moments are r²SCAN's. A route is a chain of hops that carries Ar on without end, at least partly along the named direction, and its migration barrier is its highest point over that defect's lowest form. A guest and its vacancy or extra atom travel together, within about half the cell's width, so routes on which they part are left out. Each activation energy counts from the lowest state in its own cell, so where the interface binds the mover it can have a higher one than the crystal and still carry more. An activation energy adds the cost of forming that defect from the lowest state of Ar in the same cell, with the host's atoms taken from or given to the perfect crystal.", "known_errors": "In random cases without a gap, a second search, twice as hard and on another potential, changed the easiest direction's value by 0.03 eV on average (2% of the mean value), and by over 0.1 eV in 4 of 32, and the other direction's by 0.02 eV on average (1% of the mean value), and by over 0.1 eV in 3 of 32. In tests, mostly of metals' grain boundaries, a new search in a cell of about twice the area changed the easiest direction's value by 0.15 eV on average (8% of the mean value), and by over 0.1 eV in 7 of 12, and the other direction's by 0.13 eV on average (6% of the mean value), and by over 0.1 eV in 3 of 11. One ordered boundary or interface at 0 K isn't a real one, which is more disordered and has many routes.", "lab_check": "This sort missed its lab check, of activation energies along wires' interfaces. Differences between liners or caps were off by 0.39 eV, or 128% of their measured size. Real liners and caps are often amorphous, and ours are crystals.", "clean_interface": {"method": "r²SCAN", "surface_cells_of_wire_and_partner": [4, 3], "angle_between_their_shortest_lattice_vectors_deg": 30.0, "wire_strain_percent": 0, "partner_principal_strains_percent": [-2.4, -2.4], "wire_thickness_A": 14.0, "partner_thickness_A": 8.9, "wire_atoms_in_a_full_layer": 12, "wire_atoms_added_at_the_interface": 0, "wires_outer_layers": [{"atoms": 12, "spacing_from_the_partners_first_layer_A": 1.69}], "pairs_across_the_interface": {"Cu-N": {"shortest_A": 1.9, "within_2.44_A": {"pairs_per_nm2": 31.6, "mean_A": 2.13}}, "Cu-Ti": {"shortest_A": 2.81, "within_3.5_A": {"pairs_per_nm2": 27.1, "mean_A": 3.06}}}, "work_of_separation_J_m2": 2.07, "work_of_parting_one_layer_within_the_wire_J_m2": 3.47, "found_by": "learned potentials' searches over translations and the number of the wire's atoms, with the lowest forms relaxed in r²SCAN. The orientation and termination were chosen, and the interface was kept sharp."}, "in_the_perfect_crystal": [{"defect": "Ar on a site", "searched": {"PET-MAD": {"starts": 5, "forms": 1}, "r²SCAN": {"forms": 1}}, "forms": [{"form": "A", "Ar": {"neighbours_A": {"Cu": [2.67, 2.67, 2.67, 2.67, 2.67, 2.67, 2.67, 2.67, 2.67, 2.67, 2.67, 2.67]}, "next_atom_beyond_those_A": 3.57, "Voronoi_volume_A3": 13.4, "from_the_nearest_Cu_site_A": 0.01, "Bader_charge_e": -0.15}, "over_the_lowest_form_eV": {"r²SCAN": 0.0}}], "lowest_form_over_the_lowest_state_of_Ar_here_eV": {"r²SCAN": 0.01, "PBEsol": 0.0, "RPBE": 0.03}}, {"defect": "Ar in place of Cu, with one Cu vacancy", "searched": {"PET-MAD": {"starts": 20, "forms": 5, "paths": 7}, "r²SCAN": {"forms": 2, "paths": 1}}, "forms": [{"form": "A", "Ar": {"neighbours_A": {"Cu": [2.44, 2.44, 2.44, 2.44]}, "next_atom_beyond_those_A": 2.89, "Voronoi_volume_A3": 16.1, "from_the_nearest_Cu_site_A": 1.26, "Bader_charge_e": -0.11}, "emptiest_Cu_site_before_it_was_emptied": {"neighbours_A": {"Cu": [2.53, 2.53, 2.53, 2.53, 2.53, 2.53, 2.53, 2.53, 2.53, 2.53, 2.53, 2.53]}, "next_atom_beyond_those_A": 3.58, "Voronoi_volume_A3": 11.4}, "nearest_atom_to_that_site_now_A": 1.26, "Ar_to_that_A": 1.26, "over_the_lowest_form_eV": {"r²SCAN": 0.0}}, {"form": "B", "Ar": {"neighbours_A": {"Cu": [2.66, 2.66, 2.66, 2.66, 2.67, 2.67, 2.67, 2.67, 2.68, 2.68, 2.7, 2.7]}, "next_atom_beyond_those_A": 3.56, "Voronoi_volume_A3": 13.5, "from_the_nearest_Cu_site_A": 0.01, "Bader_charge_e": -0.15}, "emptiest_Cu_site_before_it_was_emptied": {"neighbours_A": {"Cu": [2.53, 2.53, 2.53, 2.53, 2.53, 2.53, 2.53, 2.53, 2.53, 2.53, 2.53, 2.53]}, "next_atom_beyond_those_A": 3.58, "Voronoi_volume_A3": 11.4}, "nearest_atom_to_that_site_now_A": 2.37, "Ar_to_that_A": 4.37, "over_the_lowest_form_eV": {"r²SCAN": 1.13}}], "lowest_form_over_the_lowest_state_of_Ar_here_eV": {"r²SCAN": 0.0, "PBEsol": 0.14, "RPBE": 0.0}, "main_hops": [{"hop": 1, "between_forms": ["A", "B"], "atoms_that_move_A": [["Cu", 2.38], ["Ar", 1.26]], "Ar_at_the_top": {"neighbours_A": {"Cu": [2.51, 2.53, 2.57, 2.64, 2.66, 2.73, 2.78, 2.8, 2.81, 2.83, 2.87, 2.93]}, "next_atom_beyond_those_A": 3.3, "Voronoi_volume_A3": 14.1, "Bader_charge_e": -0.14}, "top_over_its_two_ends_eV": {"r²SCAN": [1.31, 0.18]}, "top_over_the_lowest_form_eV": {"r²SCAN": 1.31}}], "lowest_route_in_any_direction": {"hops_in_a_repeat": 4, "repeat_A": 2.53, "highest_hop": 1, "migration_barrier_eV": {"r²SCAN": 1.31, "PBEsol": 1.3, "RPBE": 1.14}}}, {"defect": "Ar as an interstitial, or on a site beside an interstitial Cu atom", "not_calculated": "The learned potential put this defect's forms, and any routes that it found, over 1 eV above another's."}], "at_the_interface": [{"defect": "Ar on a site", "searched": {"PET-MAD": {"starts": 20, "forms": 4}, "r²SCAN": {"forms": 1}}, "forms": [{"form": "A", "Ar": {"height_A": -1.12, "neighbours_A": {"Cu": [2.49, 2.53, 2.53, 2.6, 2.62, 2.64, 2.65, 2.67, 2.72], "N": [2.57, 2.57, 2.94]}, "next_atom_beyond_those_A": 3.25, "Voronoi_volume_A3": 12.8, "from_the_nearest_Cu_site_A": 0.48, "Bader_charge_e": -0.11}, "over_the_lowest_form_eV": {"r²SCAN": 0.0}}], "lowest_form_over_the_lowest_state_of_Ar_here_eV": {"r²SCAN": 0.48, "PBEsol": 0.35, "RPBE": 0.52}}, {"defect": "Ar in place of Cu, with one Cu vacancy", "searched": {"PET-MAD": {"starts": 96, "forms": 47, "paths": 112}, "r²SCAN": {"forms": 7, "paths": 7, "further_tops_looked_at": 5}}, "forms": [{"form": "A", "Ar": {"height_A": -1.12, "neighbours_A": {"Cu": [2.29, 2.36, 2.56, 2.69, 2.89], "N": [2.44, 2.84, 2.88]}, "next_atom_beyond_those_A": 3.0, "Voronoi_volume_A3": 15.1, "from_the_nearest_Cu_site_A": 0.89, "Bader_charge_e": -0.07}, "emptiest_Cu_site_before_it_was_emptied": {"height_A": -0.81, "neighbours_A": {"N": [2.17, 2.18]}, "next_atom_beyond_those_A": 2.51, "Voronoi_volume_A3": 10.9}, "nearest_atom_to_that_site_now_A": 1.8, "Ar_to_that_A": 1.8, "over_the_lowest_form_eV": {"r²SCAN": 0.0}}, {"form": "B", "Ar": {"height_A": -1.09, "neighbours_A": {"Cu": [2.29, 2.43, 2.43, 2.74, 2.79], "N": [2.5, 2.75, 2.77]}, "next_atom_beyond_those_A": 3.18, "Voronoi_volume_A3": 14.8, "from_the_nearest_Cu_site_A": 1.3, "Bader_charge_e": -0.07}, "emptiest_Cu_site_before_it_was_emptied": {"height_A": -0.81, "neighbours_A": {"N": [2.17, 2.18]}, "next_atom_beyond_those_A": 2.51, "Voronoi_volume_A3": 10.9}, "nearest_atom_to_that_site_now_A": 1.3, "Ar_to_that_A": 1.3, "over_the_lowest_form_eV": {"r²SCAN": 0.0}}, {"form": "C", "Ar": {"height_A": -1.13, "neighbours_A": {"Cu": [2.36, 2.37, 2.54, 2.56], "N": [2.44]}, "next_atom_beyond_those_A": 2.82, "Voronoi_volume_A3": 14.9, "from_the_nearest_Cu_site_A": 0.78, "Bader_charge_e": -0.08}, "emptiest_Cu_site_before_it_was_emptied": {"height_A": -0.81, "neighbours_A": {"N": [2.17, 2.18]}, "next_atom_beyond_those_A": 2.51, "Voronoi_volume_A3": 10.9}, "nearest_atom_to_that_site_now_A": 1.89, "Ar_to_that_A": 1.89, "over_the_lowest_form_eV": {"r²SCAN": 0.03}}, {"form": "D", "Ar": {"height_A": -1.08, "neighbours_A": {"Cu": [2.31, 2.44, 2.46], "N": [2.45]}, "next_atom_beyond_those_A": 2.78, "Voronoi_volume_A3": 14.9, "from_the_nearest_Cu_site_A": 1.19, "Bader_charge_e": -0.07}, "emptiest_Cu_site_before_it_was_emptied": {"height_A": -0.81, "neighbours_A": {"N": [2.17, 2.18]}, "next_atom_beyond_those_A": 2.51, "Voronoi_volume_A3": 10.9}, "nearest_atom_to_that_site_now_A": 1.34, "Ar_to_that_A": 1.34, "over_the_lowest_form_eV": {"r²SCAN": 0.04}}, {"form": "E", "Ar": {"height_A": -1.12, "neighbours_A": {"Cu": [2.47, 2.52, 2.57, 2.58, 2.65, 2.66, 2.67, 2.74, 2.8], "N": [2.51, 2.59]}, "next_atom_beyond_those_A": 3.13, "Voronoi_volume_A3": 13.0, "from_the_nearest_Cu_site_A": 0.34, "Bader_charge_e": -0.11}, "emptiest_Cu_site_before_it_was_emptied": {"height_A": -0.81, "neighbours_A": {"N": [2.17, 2.18]}, "next_atom_beyond_those_A": 2.51, "Voronoi_volume_A3": 10.9}, "nearest_atom_to_that_site_now_A": 2.08, "Ar_to_that_A": 4.22, "over_the_lowest_form_eV": {"r²SCAN": 0.75}}], "lowest_form_over_the_lowest_state_of_Ar_here_eV": {"r²SCAN": 0.0, "PBEsol": 0.0, "RPBE": 0.0}, "main_hops": [{"hop": 1, "between_forms": ["A", "B"], "atoms_that_move_A": [["Cu", 3.06], ["Ar", 0.8]], "Ar_at_the_top": {"height_A": -1.13, "neighbours_A": {"Cu": [2.3, 2.38, 2.59, 2.65, 2.74, 2.76, 2.87], "N": [2.59, 2.7, 2.74]}, "next_atom_beyond_those_A": 3.0, "Voronoi_volume_A3": 13.8, "Bader_charge_e": -0.09}, "top_over_its_two_ends_eV": {"r²SCAN": [0.8, 0.8]}, "top_over_the_lowest_form_eV": {"r²SCAN": 0.8}}, {"hop": 2, "between_forms": ["one that isn't listed", "B"], "atoms_that_move_A": [["Cu", 2.35], ["Ar", 0.99]], "Ar_at_the_top": {"height_A": -1.12, "neighbours_A": {"Cu": [2.33, 2.43, 2.6, 2.61, 2.75, 2.8, 2.8, 2.96], "N": [2.57, 2.66, 2.76]}, "next_atom_beyond_those_A": 3.11, "Voronoi_volume_A3": 13.6, "Bader_charge_e": -0.09}, "top_over_the_lowest_form_eV": {"r²SCAN": 0.86}}, {"hop": 3, "between_forms": ["A", "D"], "atoms_that_move_A": [["Cu", 3.01], ["Ar", 1.39]], "Ar_at_the_top": {"height_A": -1.12, "neighbours_A": {"Cu": [2.34, 2.39, 2.58, 2.62, 2.72, 2.78, 2.85], "N": [2.59, 2.7, 2.72]}, "next_atom_beyond_those_A": 3.02, "Voronoi_volume_A3": 13.8, "Bader_charge_e": -0.09}, "top_over_its_two_ends_eV": {"r²SCAN": [0.88, 0.84]}, "top_over_the_lowest_form_eV": {"r²SCAN": 0.88}}, {"hop": 4, "between_forms": ["E", "D"], "atoms_that_move_A": [["Cu", 2.4], ["Ar", 1.24]], "Ar_at_the_top": {"height_A": -1.11, "neighbours_A": {"Cu": [2.34, 2.45, 2.63, 2.65, 2.73, 2.78, 2.79, 2.95], "N": [2.54, 2.67, 2.78]}, "next_atom_beyond_those_A": 3.02, "Voronoi_volume_A3": 13.5, "Bader_charge_e": -0.09}, "top_over_its_two_ends_eV": {"r²SCAN": [0.14, 0.85]}, "top_over_the_lowest_form_eV": {"r²SCAN": 0.89}}], "lowest_route_along_[-101]": {"hops_in_a_repeat": 7, "repeat_A": {"[-101]": 5.06, "[1-21]": 0.0}, "highest_hop": 4, "migration_barrier_eV": {"r²SCAN": 0.89, "PBEsol": 1.06, "RPBE": 0.87}}, "lowest_route_along_[1-21]": {"hops_in_a_repeat": 7, "repeat_A": {"[-101]": 2.53, "[1-21]": 4.38}, "highest_hop": 4, "migration_barrier_eV": {"r²SCAN": 0.89, "PBEsol": 1.06, "RPBE": 0.87}}}, {"defect": "Ar as an interstitial, or on a site beside an interstitial Cu atom", "not_calculated": "The learned potential put this defect's forms, and any routes that it found, over 1 eV above another's."}], "result": {"in the perfect crystal": {"carried_in_r²SCAN_by": "Ar in place of Cu, with one Cu vacancy", "activation_energy_eV": {"r²SCAN": 1.31, "PBEsol": 1.44, "RPBE": 1.14}}, "along [-101]": {"carried_in_r²SCAN_by": "Ar in place of Cu, with one Cu vacancy", "activation_energy_eV": {"r²SCAN": 0.89, "PBEsol": 1.06, "RPBE": 0.87}}, "along [1-21]": {"carried_in_r²SCAN_by": "Ar in place of Cu, with one Cu vacancy", "activation_energy_eV": {"r²SCAN": 0.89, "PBEsol": 1.06, "RPBE": 0.87}}, "segregation_energy_eV_negative_if_bound": {"r²SCAN": -1.23, "PBEsol": -0.96, "RPBE": -1.4}, "easiest_top_over_the_lowest_state_in_the_perfect_crystal_eV": {"r²SCAN": -0.34, "PBEsol": 0.1, "RPBE": -0.53}, "easiest_direction_less_the_perfect_crystal_eV": {"r²SCAN": -0.42, "PBEsol": -0.38, "RPBE": -0.27}, "agreement": "The methods agree on the sign. In r²SCAN, PBEsol and RPBE the activation energy is lower along the interface. They span 0.15 eV, or 36% of the largest.", "with_the_segregation_energy_counted": {"about": "That difference plus the segregation energy is the change in the activation energy of the flux of Ar, while it's dilute and in equilibrium with the perfect crystal. A strongly bound one soon fills its sites, and then gains less.", "easiest_direction_less_the_perfect_crystal_eV": {"r²SCAN": -1.65, "PBEsol": -1.34, "RPBE": -1.67}, "agreement": "The methods agree on the sign. In r²SCAN, PBEsol and RPBE that flux has a lower activation energy along the interface. They span 0.33 eV, or 20% of the largest."}, "log10_rates": {"about": "The common logarithm of (kT/h) exp(−E/kT), per second, with that activation energy as E. The prefactor is assumed, and entropies and correlation are left out, so it may be off by a few powers of ten.", "at_100_C": {"easiest direction": {"r²SCAN": 0.9, "PBEsol": -1.4, "RPBE": 1.1, "spread": 2.5}, "perfect crystal": {"r²SCAN": -4.8, "PBEsol": -6.6, "RPBE": -2.5, "spread": 4.1}}, "at_400_C": {"easiest direction": {"r²SCAN": 6.5, "PBEsol": 5.2, "RPBE": 6.6, "spread": 1.4}, "perfect crystal": {"r²SCAN": 3.3, "PBEsol": 2.4, "RPBE": 4.6, "spread": 2.2}}}}, "structures": {"of": "Ar in place of Cu, with one Cu vacancy, at the interface, relaxed in r²SCAN", "cell_A": [[7.5849, 4.3791, 0.0], [-7.5849, 4.3791, 0.0], [0.0, 0.0, 22.9093]], "interface_at_z_A": 11.45, "symbols": "Ti Ti Ti N N N Ti Ti Ti N N N Ti Ti Ti N N N Cu Cu Cu Cu Cu Cu Cu Cu Cu Cu Cu Cu N N N Ti Ti Ti N N N Ti Ti Ti N N N N N N Ti Ti Ti N N N Ti Ti Ti N N N N N N Ti Ti Ti N N N Ti Ti Ti N N N Cu Cu Cu Cu Cu Cu Cu Cu Cu Cu Cu Cu Cu Cu Cu Cu Cu Cu Cu Cu Cu Cu Cu Cu Cu Cu Cu Cu Cu Cu Cu Cu Cu Cu Cu Cu Cu Cu Cu Cu Cu Cu Cu Cu Cu Cu Cu Cu Cu Cu Cu Cu Cu Cu Cu Cu Cu Cu Cu Cu Cu Cu Cu Cu Cu Cu Cu Cu Cu Cu Ar", "lowest_form_A": [[1.69, 2.92, 18.44], [1.68, 0.01, 18.44], [4.21, 1.46, 18.44], [-0.0, 2.92, 19.38], [5.05, 0.01, 19.52], [2.52, 1.47, 19.52], [-0.84, 7.3, 18.44], [-0.85, 4.39, 18.44], [1.68, 5.84, 18.44], [-2.53, 7.3, 19.38], [2.52, 4.38, 19.52], [-0.0, 5.84, 19.52], [4.22, 7.3, 18.44], [4.21, 4.39, 18.44], [6.73, 5.84, 18.44], [2.52, 7.3, 19.38], [7.58, 4.38, 19.52], [5.05, 5.84, 19.52], [-0.0, 2.92, 21.28], [1.27, 0.71, 21.13], [3.8, 0.76, 21.13], [2.5, 2.93, 21.13], [-2.53, 7.3, 21.28], [-1.26, 5.09, 21.13], [1.27, 5.14, 21.13], [-0.03, 7.31, 21.13], [2.52, 7.3, 21.28], [3.8, 5.09, 21.13], [6.33, 5.14, 21.13], [5.03, 7.31, 21.13], [-0.02, 2.93, 12.4], [5.05, -0.0, 12.28], [2.52, 1.46, 12.28], [3.36, 0.01, 13.33], [0.84, 1.46, 13.3], [3.32, 2.92, 13.33], [1.67, 0.01, 14.66], [4.19, 1.46, 14.66], [1.67, 2.91, 14.68], [2.52, 1.46, 15.89], [-0.02, 2.92, 15.91], [5.04, 0.01, 15.9], [0.83, 1.46, 17.12], [3.36, 2.92, 17.12], [3.36, 0.01, 17.12], [-2.56, 7.3, 12.38], [2.45, 4.41, 12.46], [-0.02, 5.85, 12.31], [0.82, 4.38, 13.39], [-1.7, 5.85, 13.33], [0.82, 7.3, 13.36], [-0.87, 4.39, 14.69], [1.67, 5.85, 14.7], [-0.86, 7.31, 14.67], [-0.02, 5.84, 15.91], [-2.54, 7.3, 15.89], [2.52, 4.39, 15.91], [-1.7, 5.84, 17.12], [0.83, 7.3, 17.12], [0.83, 4.38, 17.12], [2.51, 7.29, 12.38], [7.57, 4.36, 12.27], [5.07, 5.87, 12.29], [5.87, 4.4, 13.3], [3.36, 5.84, 13.33], [5.88, 7.3, 13.36], [4.2, 4.39, 14.67], [6.73, 5.84, 14.66], [4.2, 7.31, 14.67], [5.05, 5.85, 15.9], [2.52, 7.31, 15.9], [7.57, 4.39, 15.89], [3.36, 5.84, 17.12], [5.89, 7.3, 17.12], [5.89, 4.38, 17.12], [1.29, 2.18, 0.3], [2.56, 0.01, 0.3], [5.08, 0.0, 0.26], [3.8, 2.19, 0.3], [2.58, 1.46, 2.35], [1.32, 3.66, 2.34], [-1.22, 3.65, 2.35], [0.06, 1.46, 2.34], [1.35, 0.74, 4.41], [0.09, 2.94, 4.4], [2.6, 2.92, 4.38], [3.87, 0.7, 4.38], [2.64, -0.03, 6.46], [1.39, 2.2, 6.47], [3.9, 2.12, 6.36], [5.16, -0.03, 6.46], [1.36, 3.66, 8.49], [2.69, 1.46, 8.52], [0.16, 1.46, 8.54], [-1.15, 3.63, 8.57], [3.95, 0.67, 10.63], [1.55, 0.9, 10.61], [0.16, 2.93, 10.51], [-1.24, 6.56, 0.3], [0.03, 4.39, 0.31], [2.55, 4.38, 0.26], [1.27, 6.57, 0.31], [0.04, 5.84, 2.36], [-1.21, 8.03, 2.33], [-3.75, 8.03, 2.33], [-2.48, 5.83, 2.33], [-1.2, 5.11, 4.41], [-2.45, 7.3, 4.37], [0.06, 7.31, 4.4], [1.32, 5.12, 4.4], [0.08, 4.4, 6.48], [-1.18, 6.57, 6.47], [1.32, 6.58, 6.46], [2.6, 4.39, 6.41], [-1.1, 8.04, 8.5], [0.1, 5.84, 8.63], [-2.4, 5.78, 8.51], [-3.6, 7.93, 8.19], [0.21, 7.37, 10.64], [1.25, 5.14, 10.73], [-1.16, 5.01, 10.68], [-2.18, 7.13, 10.5], [3.82, 6.56, 0.3], [5.08, 4.39, 0.3], [7.61, 4.38, 0.26], [6.33, 6.57, 0.31], [5.11, 5.84, 2.35], [3.84, 8.02, 2.34], [1.31, 8.04, 2.35], [2.57, 5.83, 2.34], [3.86, 5.11, 4.38], [2.6, 7.29, 4.4], [5.13, 7.29, 4.4], [6.42, 5.12, 4.37], [5.21, 4.41, 6.37], [3.9, 6.56, 6.46], [6.46, 6.58, 6.44], [7.71, 4.4, 6.46], [3.94, 8.0, 8.56], [5.24, 5.85, 8.48], [2.58, 5.9, 8.44], [1.4, 8.07, 8.55], [5.17, 7.14, 10.66], [6.56, 5.1, 10.63], [2.64, 7.29, 10.49], [3.64, 4.32, 10.33]], "top_of_the_easiest_route_A": [[1.69, 2.92, 18.44], [1.68, 0.01, 18.44], [4.21, 1.46, 18.44], [-0.0, 2.92, 19.38], [5.05, 0.01, 19.52], [2.52, 1.47, 19.52], [-0.84, 7.3, 18.44], [-0.85, 4.39, 18.44], [1.68, 5.84, 18.44], [-2.53, 7.3, 19.38], [2.52, 4.38, 19.52], [-0.0, 5.84, 19.52], [4.22, 7.3, 18.44], [4.21, 4.39, 18.44], [6.73, 5.84, 18.44], [2.52, 7.3, 19.38], [7.58, 4.38, 19.52], [5.05, 5.84, 19.52], [-0.0, 2.92, 21.28], [1.27, 0.71, 21.13], [3.8, 0.76, 21.13], [2.5, 2.93, 21.13], [-2.53, 7.3, 21.28], [-1.26, 5.09, 21.13], [1.27, 5.14, 21.13], [-0.03, 7.31, 21.13], [2.52, 7.3, 21.28], [3.8, 5.09, 21.13], [6.33, 5.14, 21.13], [5.03, 7.31, 21.13], [-0.01, 2.92, 12.37], [5.04, -0.03, 12.27], [2.51, 1.43, 12.34], [3.37, 0.0, 13.35], [0.84, 1.46, 13.33], [3.36, 2.92, 13.35], [1.67, 0.0, 14.68], [4.21, 1.46, 14.67], [1.68, 2.92, 14.67], [2.52, 1.46, 15.9], [-0.01, 2.92, 15.89], [5.05, 0.0, 15.9], [0.84, 1.46, 17.12], [3.36, 2.92, 17.12], [3.37, 0.01, 17.13], [-2.53, 7.28, 12.36], [2.51, 4.44, 12.39], [0.01, 5.86, 12.29], [0.84, 4.4, 13.32], [-1.68, 5.82, 13.29], [0.84, 7.3, 13.36], [-0.85, 4.39, 14.66], [1.68, 5.84, 14.69], [-0.85, 7.3, 14.67], [-0.01, 5.84, 15.9], [-2.54, 7.3, 15.89], [2.52, 4.38, 15.9], [-1.69, 5.84, 17.12], [0.83, 7.3, 17.12], [0.84, 4.38, 17.12], [2.52, 7.3, 12.4], [7.58, 4.37, 12.28], [5.06, 5.83, 12.27], [5.89, 4.37, 13.32], [3.37, 5.85, 13.37], [5.89, 7.31, 13.34], [4.21, 4.38, 14.67], [6.73, 5.83, 14.66], [4.21, 7.3, 14.68], [5.05, 5.84, 15.9], [2.53, 7.31, 15.91], [7.57, 4.39, 15.9], [3.36, 5.84, 17.12], [5.89, 7.3, 17.12], [5.89, 4.38, 17.12], [1.27, 2.19, 0.3], [2.54, 0.02, 0.3], [5.06, 0.01, 0.26], [3.78, 2.2, 0.3], [2.54, 1.47, 2.35], [1.27, 3.67, 2.34], [-1.26, 3.67, 2.35], [0.01, 1.48, 2.35], [1.29, 0.75, 4.4], [0.02, 2.96, 4.41], [2.54, 2.94, 4.37], [3.81, 0.74, 4.38], [2.56, -0.02, 6.42], [1.29, 2.23, 6.45], [3.82, 2.19, 6.38], [5.08, 0.0, 6.44], [1.23, 3.75, 8.44], [2.56, 1.4, 8.4], [0.05, 1.5, 8.57], [-1.23, 3.71, 8.54], [4.0, 0.58, 10.62], [1.47, 0.88, 10.64], [0.1, 3.03, 10.49], [-1.26, 6.57, 0.3], [0.0, 4.4, 0.3], [2.53, 4.39, 0.26], [1.25, 6.58, 0.31], [0.0, 5.86, 2.37], [-1.24, 8.05, 2.34], [-3.78, 8.05, 2.33], [-2.52, 5.85, 2.34], [-1.26, 5.14, 4.4], [-2.5, 7.32, 4.38], [0.02, 7.33, 4.42], [1.27, 5.14, 4.4], [-0.01, 4.45, 6.45], [-1.24, 6.62, 6.48], [1.27, 6.59, 6.5], [2.52, 4.42, 6.4], [-1.23, 8.05, 8.59], [-0.02, 5.91, 8.69], [-2.5, 5.84, 8.44], [-3.68, 8.14, 8.23], [0.27, 7.52, 10.65], [1.2, 5.25, 10.72], [-1.84, 6.64, 10.61], [3.8, 6.57, 0.3], [5.07, 4.4, 0.3], [7.59, 4.39, 0.26], [6.31, 6.58, 0.31], [5.07, 5.85, 2.35], [3.8, 8.04, 2.34], [1.27, 8.05, 2.35], [2.53, 5.85, 2.34], [3.81, 5.13, 4.38], [2.54, 7.3, 4.4], [5.07, 7.31, 4.41], [6.36, 5.15, 4.39], [5.15, 4.44, 6.39], [3.82, 6.56, 6.48], [6.36, 6.61, 6.48], [7.63, 4.42, 6.48], [3.87, 8.04, 8.51], [5.13, 5.88, 8.58], [2.53, 5.86, 8.56], [1.31, 8.08, 8.53], [5.27, 7.36, 10.64], [6.4, 5.12, 10.66], [3.89, 5.39, 10.67], [2.63, 7.37, 10.49], [3.16, 3.08, 10.34]]}, "run_times": ["search for forms and paths on the learned potential PET-MAD, 14 runs (107 to 147 atoms): 2 to 4,745 s each on 8 vCPUs (AMD EPYC, Intel Xeon).", "search for forms and paths on the learned potential PET-MAD, 2 runs (146 to 148 atoms): 1,074 to 3,392 s each on 16 vCPUs (AMD EPYC).", "force constants on the learned potential PET-MAD, from which DFT's optimiser starts, 6 runs (146 to 147 atoms): 66 to 186 s each on 8 vCPUs (AMD EPYC, Intel Xeon).", "r²SCAN relaxations of forms, paths and saddles in the DFT code, 8 runs (146 to 147 atoms): 10 to 154 s each on one H100.", "r²SCAN single point, with a search for lower electronic states, in the DFT code, 16 runs (107 to 147 atoms): 37 to 61 s each on one H100.", "PBEsol stresses of the perfect crystal, for its lattice, in the DFT code (1 atoms): 4 s on 16 vCPUs (AMD EPYC).", "PBEsol single point, with a search for lower electronic states, in the DFT code, 10 runs (107 to 147 atoms): 23 to 34 s each on one H100.", "RPBE stresses of the perfect crystal, for its lattice, in the DFT code (1 atoms): 5 s on 16 vCPUs (AMD EPYC).", "RPBE single point, with a search for lower electronic states, in the DFT code, 10 runs (107 to 147 atoms): 24 to 46 s each on one H100.", "r²SCAN relaxations of forms, paths and saddles in the DFT code, 4 runs (107 to 108 atoms): 237 to 719 s each on 8 vCPUs (AMD EPYC 9755)."]}